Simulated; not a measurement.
{"formula": "MnRuRh6", "space_group": "P4/mmm", "property": "relaxed structure and formation energy", "method": {"name": "r²SCAN", "program": "dft", "known_error": "On magnetic metals in our tests, it missed measured formation enthalpies by 0.08 eV per atom and volumes by 2% on average. Its competing phases and elements may have used any of our builds. Put on one zero, their energies agreed within 0.13 meV per atom in nine of ten, but about one magnetic run in fifty ended in another state."}, "notes": ["A learned potential took the relaxation's first steps, and DFT finished it. No distortion of lower symmetry was looked for, except any that an order of spins or orbitals brings, so the crystal may be unstable against one.", "The hull is built from a list of measured and predicted phases of these elements, in the same method. Most of those were relaxed by a learned potential and then loosely by DFT, which in a few left the potential's cell as it was.", "In our tests the cohesive energies of 22 transition metals missed by 0.4 eV per atom on average, and a compound carries its elements' errors in proportion.", "The states at the Fermi level are averaged over about 0.1 eV.", "A label such as Rh1 counts that element's sites, in the structure's order.", "The formation energy is relative to antiferromagnetic δ-Mn (lower in r²SCAN than its usual form), hcp Ru and fcc Rh.", "Our list of phases has no other structure of this formula, so none was compared.", "r²SCAN can give a metal moments that are too large, or that the real one lacks, and can choose the wrong order."], "values": {"formation_energy_eV_per_atom": -0.112, "energy_above_hull_meV_per_atom": 13, "cohesive_energy_eV_per_atom": 5.38, "band_gap_eV": 0.0, "states_at_fermi_level_per_eV_per_atom": 0.9, "unenhanced_sommerfeld_coefficient_mJ_per_K2_per_mol_of_atoms": 2.12, "density_g_per_cm3": 11.71, "volume_Å3_per_atom": 13.71, "magnetic_order": "antiferromagnetic", "kind_of_order_is_decided_in_this_method": true, "net_moment_μB_per_formula_unit": 0.0, "dimensions_of_bonding": 3, "is_polar": false, "nearest_neighbours_Å": {"Rh–Rh": 2.65, "Ru–Rh": 2.67, "Mn–Rh": 2.69}, "neighbours": {"Mn": "12 Rh (4 at 2.69 and 8 at 2.70 Å) [cuboctahedron]", "Ru": "12 Rh (8 at 2.67 and 4 at 2.69 Å) [cuboctahedron]", "Rh1": "8 Rh at 2.69 Å, 2 Mn at 2.69 Å and 2 Ru at 2.69 Å [cuboctahedron]", "Rh2": "8 Rh (2 at 2.65, 4 at 2.69 and 2 at 2.72 Å), 2 Ru at 2.67 Å and 2 Mn at 2.70 Å [cuboctahedron]"}, "shortest_distances_of_other_pairs_Å": {"Mn–Mn": 3.8, "Ru–Ru": 3.8, "Mn–Ru": 3.8}, "lowest_mixture_of_other_formulas": [{"formula": "MnRh7", "space_group": "Fm-3m", "share_of_atoms": 0.833, "formation_energy_eV_per_atom": -0.129, "structure_is_by_analogy": true}, {"formula": "Ru", "share_of_atoms": 0.125}, {"formula": "MnRh", "space_group": "Pm-3m", "share_of_atoms": 0.042, "formation_energy_eV_per_atom": -0.42, "structure_is_from": "the Materials Project"}], "energy_above_that_mixture_meV_per_atom": 13}, "structure": {"cell": {"a": 5.374, "c": 3.797}, "sites": [["Mn", "1a", 0, 0, 0], ["Ru", "1c", 0.5, 0.5, 0], ["Rh", "2f", 0, 0.5, 0], ["Rh", "4k", 0.2532, 0.2532, 0.5]], "relaxed_in": "r²SCAN", "before_relaxation": {"source": "a calculated one from the Alexandria database", "space_group": "P4/mmm", "cell": {"a": 5.409, "c": 3.84}, "sites": [["Mn", "1a", 0, 0, 0], ["Ru", "1c", 0.5, 0.5, 0], ["Rh", "2f", 0, 0.5, 0], ["Rh", "4k", 0.2516, 0.2516, 0.5]]}}, "run_times": {"relaxation_and_ground_state": ["The learned potential PET-OMat, first guess at the structure, which DFT may not use (8 atoms): 9 s on 4 vCPUs (AMD EPYC).", "r²SCAN single point, 6 runs (spin-polarised): from 12 s (8 atoms, 72 k-points) to 33 s (8 atoms, 784 k-points) on 4 vCPUs (AMD EPYC), summing to 2.1 min.", "r²SCAN single point, 4 runs (16 atoms, spin-polarised): from 12 s (192 k-points, light settings) to 28 s (420 k-points) on 16 vCPUs (AMD EPYC), summing to 68 s.", "r²SCAN relaxation, 3 runs (spin-polarised): from 11 s (8 atoms, 350 k-points, 5 steps) to 43 s (16 atoms, 420 k-points, 4 steps) on 16 vCPUs (AMD EPYC), summing to 77 s.", "r²SCAN single point with band energies (16 atoms, 420 k-points, bands at 202 k-points, spin-polarised): 40 s on 16 vCPUs (AMD EPYC).", "Together these used 59 vCPU-minutes."]}}